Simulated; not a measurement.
{"series": "Core levels after adsorption of the hydrides of group 16 on bare Ir(111)", "what_changes": "the element", "about": "These values are gathered from the members' own records, and the series may have further members that aren't given here. A pair of members is compared in the methods that have both. The methods disagree on it if two put it in opposite orders, each by more than any stated margin, and it's otherwise too close to tell if one is within that margin. Signs are counted likewise. A percentage is null where the mean size is within the margin. Agreement between methods doesn't show that they're right.", "quantities": [{"quantity": "shift of the named atom's line from the free molecule's, in eV", "methods_and_checks": ["Plane-wave PAW DFT in VASP 6.6.1, as the difference of total energies with and without a core hole, corrected on a surface for the hole's periodic images. Each functional takes the same structure, which r²SCAN+rVV10 in our DFT code relaxed, mostly from a learned potential's proposal. Each element's binding energies are tied to one measured line, so the functionals' agreement on their size shows little, and it's their changes between members that test them. The runs have a frozen core, and on our test molecules r²SCAN's 2p shifts of Al, Si, P and S were on average 6 to 7% larger than all-electron PySCF's, by up to 0.6 eV, and some metals' were off by as large a share or more. A small shift whose initial- and final-state parts nearly cancel can be off by a larger one. A member with unlike atoms of an element gives the sort that its note names. Unless the quantity names an element, that atom can be of another element from one member to the next, as the one that binds comes first. Outside metals each face has its own zero, its vacuum level, so a change of binding energy between faces includes that of their potentials, and spectra wouldn't show it as it stands. Members can differ in their site and coverage, and their own records have the known errors."], "members": [{"member": "H2O", "note": "1s of O in H2O, bonded to 2 H, and to Ir of the surface; counted from free H2O's O bonded to 2 H", "r²SCAN": -1.21, "RPBE": -1.46, "PBEsol": -1.22}, {"member": "H2S", "note": "2p3/2 of S in H2S, bonded to 2 H, and to Ir of the surface; counted from free H2S's S bonded to 2 H", "r²SCAN": -0.69, "RPBE": -0.93, "PBEsol": -0.71}, {"member": "H2Se", "note": "3d5/2 of Se in H2Se, bonded to 2 H, and to Ir of the surface; counted from free H2Se's Se bonded to 2 H; its sort is unchecked against measurements", "r²SCAN": -0.72, "RPBE": -0.93, "PBEsol": -0.72}], "agreement": {"margin": 0.1, "all methods": {"on_each_member's_sign": {"agree": 3, "disagree": 0}, "on_each_pair's_order": {"agree": 2, "disagree": 0, "too_close_to_tell": 1}}, "RPBE against r²SCAN": {"on_each_member's_sign": {"agree": 3, "disagree": 0}, "on_each_pair's_order": {"agree": 2, "disagree": 0, "too_close_to_tell": 1}, "mean_difference": -0.233, "mean_absolute_difference_as_percent_of_the_mean_size": 26.7, "mean_absolute_difference_in_changes_between_members_as_percent_of_their_mean_size": 7.7}, "PBEsol against r²SCAN": {"on_each_member's_sign": {"agree": 3, "disagree": 0}, "on_each_pair's_order": {"agree": 2, "disagree": 0, "too_close_to_tell": 1}, "mean_difference": -0.01, "mean_absolute_difference_as_percent_of_the_mean_size": 1.1, "mean_absolute_difference_in_changes_between_members_as_percent_of_their_mean_size": 3.8}}}, {"quantity": "shift from the substrate's own line, of a surface atom that the species has changed, in eV", "methods_and_checks": ["Plane-wave PAW DFT in VASP 6.6.1, as the difference of total energies with and without a core hole, corrected on a surface for the hole's periodic images. Each functional takes the same structure, which r²SCAN+rVV10 in our DFT code relaxed, mostly from a learned potential's proposal. Each element's binding energies are tied to one measured line, so the functionals' agreement on their size shows little, and it's their changes between members that test them. The runs have a frozen core, and on our test molecules r²SCAN's 2p shifts of Al, Si, P and S were on average 6 to 7% larger than all-electron PySCF's, by up to 0.6 eV, and some metals' were off by as large a share or more. A small shift whose initial- and final-state parts nearly cancel can be off by a larger one. A member with unlike atoms of an element gives the sort that its note names. Unless the quantity names an element, that atom can be of another element from one member to the next, as the one that binds comes first. Outside metals each face has its own zero, its vacuum level, so a change of binding energy between faces includes that of their potentials, and spectra wouldn't show it as it stands. Members can differ in their site and coverage, and their own records have the known errors."], "members": [{"member": "H2O", "note": "4f7/2 of surface Ir bonded to 9 Ir, and to O of the species", "r²SCAN": -0.17, "RPBE": -0.19, "PBEsol": -0.17}, {"member": "H2S", "note": "4f7/2 of surface Ir bonded to 9 Ir, and to S of the species", "r²SCAN": -0.12, "RPBE": -0.13, "PBEsol": -0.14}, {"member": "H2Se", "note": "4f7/2 of surface Ir bonded to 9 Ir, and to Se of the species; its sort is unchecked against measurements", "r²SCAN": -0.16, "RPBE": -0.17, "PBEsol": -0.17}], "agreement": {"margin": 0.1, "all methods": {"on_each_member's_sign": {"agree": 3, "disagree": 0}, "on_each_pair's_order": {"agree": 0, "disagree": 0, "too_close_to_tell": 3}}, "RPBE against r²SCAN": {"on_each_member's_sign": {"agree": 3, "disagree": 0}, "on_each_pair's_order": {"agree": 0, "disagree": 0, "too_close_to_tell": 3}, "mean_difference": -0.0133, "mean_absolute_difference_as_percent_of_the_mean_size": 8.9, "mean_absolute_difference_in_changes_between_members_as_percent_of_their_mean_size": null}, "PBEsol against r²SCAN": {"on_each_member's_sign": {"agree": 3, "disagree": 0}, "on_each_pair's_order": {"agree": 0, "disagree": 0, "too_close_to_tell": 3}, "mean_difference": -0.01, "mean_absolute_difference_as_percent_of_the_mean_size": 6.7, "mean_absolute_difference_in_changes_between_members_as_percent_of_their_mean_size": null}}}]}